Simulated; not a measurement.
{"formula": "Rh7IrPt4", "space_group": "P-3m1", "property": "band gap", "method": {"name": "HSE06, without phonons or spin–orbit coupling", "program": "dft", "known_error": "In our tests HSE06 closed several narrow gaps, of up to 0.3 eV, and an optical one of 0.75 eV. A zero can also be false where the real crystal has a lower symmetry."}, "caution": "Some of these results are doubtful; see the notes after them.", "structure": {"cell": {"a": 2.724, "c": 26.71}, "sites": [["Rh", "1a", 0, 0, 0], ["Rh", "2c", 0, 0, 0.2486], ["Rh", "2d", "1/3", "2/3", 0.1689], ["Rh", "2d", "1/3", "2/3", 0.4191], ["Ir", "1b", 0, 0, 0.5], ["Pt", "2d", "1/3", "2/3", 0.6663], ["Pt", "2d", "1/3", "2/3", 0.9158]], "relaxed_in": "r²SCAN", "starting_structure": "a calculated one from the Alexandria database"}, "values": {"band_gap_eV": 0.0}, "ground_state": {"method": "r²SCAN", "program": "dft", "energy_above_hull_meV_per_atom": 21, "band_gap_eV": 0.0, "magnetic_order": "ferromagnetic", "kind_of_order_is_decided_in_this_method": false}, "notes_on_the_results": {"notes": ["Neither spin has a gap at the Fermi level in HSE06.", "The moments change markedly in HSE06: one on Rh is 1.46 μB, against 0.05 μB in r²SCAN.", "In a metal a hybrid usually overstates the moments of d electrons, so the larger moment needn't be the right one.", "The remaining notes are on the crystal's structure and ground state.", "The magnetic order is undecided, since the lowest states are too close to rank with confidence. DFT often gives a metal weak moments that the real one lacks, so this one's may not be real."]}, "run_times": {"this_property": ["HSE06 single point with band energies (12 atoms, 100 k-points, bands at 11 k-points, spin-polarised): 2.2 min on 16 vCPUs (Intel Xeon)."]}}